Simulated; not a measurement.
{"formula": "TiW", "space_group": "Amm2", "property": "orbital make-up of the electronic states", "method": {"name": "r²SCAN, with Löwdin's projections of the states", "program": "our DFT code", "known_error": "In our tests on 61 crystals, our DFT code and VASP agreed within 0.05 eV on a centre and 1 point on a share nine times in ten, but another choice of orbitals often changes a share by 10 to 60% of itself, and typically moves a centre by 0.1 eV, or by 0.3 for an early metal's d and 0.7 for a metal's p."}, "notes": ["Our DFT code projects the states on free atoms' orbitals, made orthogonal by Löwdin's method, and our own script averages over energy, so counts and shares are approximate.", "A shell's centre is the mean energy of the middle 80% of its filled states, over all its element's atoms, and its marks are the means around their 10% and 90% points. Its count includes its share of the bonds, so a formally empty shell has one too.", "Energies are from the Fermi level, and states are counted down to −17 eV. A shell may have gaps between its marks, so its centre is a mean and needn't be a level. Weight in a distant band can pull a mark far out, and the centre too.", "Densities of states are of both spins, and are converged to about 5%, except beside narrow peaks and in dips. Those at the Fermi level are averaged over about 0.1 eV, so beside a steep edge they take in its tail.", "The rest of the states lies in shells that aren't named, such as most elements' outer s, or in no orbital, as between the atoms. Most metals' empty p shells aren't projected on, so their neighbours' counts and shares take in part of that weight.", "These states are calculated without spin–orbit coupling, which would split W 5d."], "values": {"filled_shells": {"Ti 3d": {"electrons_per_atom": 2.9, "centre_eV": -1.47, "lower_mark_eV": -3.5, "upper_mark_eV": -0.3}, "W 5d": {"electrons_per_atom": 5.1, "centre_eV": -2.12, "lower_mark_eV": -3.9, "upper_mark_eV": -0.6}}, "states_at_the_fermi_level_per_eV_per_atom": 0.96, "mean_states_per_eV_per_atom_in_ranges_from_the_fermi_level": {"−1.5 to 0 eV": 1.29, "−0.3 to 0 eV": 1.09, "0 to 0.3 eV": 1.03, "0 to 1.5 eV": 0.69}, "shares_at_the_fermi_level_percent": {"Ti 3d": 55, "W 5d": 28, "the rest": 17}, "states_at_the_fermi_level_per_eV_per_atom_of_its_element": {"Ti 3d": 1.05, "W 5d": 0.54}}, "structure": {"cell": {"a": 4.477, "b": 6.385, "c": 8.997}, "sites": [["Ti", "2a", 0, 0, 0], ["Ti", "2b", 0.5, 0, 0.2334], ["Ti", "4d", 0, 0.2336, 0.7402], ["W", "2a", 0, 0, 0.4856], ["W", "2b", 0.5, 0, 0.7443], ["W", "4e", 0.5, 0.2465, 0.4894]], "relaxed_in": "r²SCAN", "starting_structure": "a calculated one from the Open Quantum Materials Database"}, "ground_state": {"method": "r²SCAN", "program": "our DFT code", "energy_above_hull_meV_per_atom": 45, "magnetic_order": "none"}, "notes_on_the_results": {"notes": ["Within 1.5 eV of the Fermi level the density of states, per eV and atom and averaged over about 0.1 eV, is highest (1.55) at −1.20 eV. It stays above half of that from −2.28 to +0.68 eV, which reaches beyond those 1.5 eV. Within 1.5 eV of the Fermi level it is lowest (0.28) at +0.95 eV."]}, "run_times": {"this_property": ["Our DFT code, r²SCAN single point with density of states (8 atoms, 392 k-points, 2,535-point k-mesh for the density of states): 35 s on 16 vCPUs (AMD EPYC)."]}}